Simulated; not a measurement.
{"formula": "C16H12FeN8", "space_group": "C2/c", "property": "Bader charges", "method": {"name": "r²SCAN+rVV10, with Bader's analysis of the density", "program": "our DFT code", "known_error": "In our tests on over 100 crystals, our DFT code's and VASP's mean charges of an element differed by 0.01 e in the median, and by about 0.3 e at most, in perchlorates, where our DFT code's match a calculation with all the electrons."}, "notes": ["Sites are numbered by element in the order of the structure's list, and are given only where an element's atoms differ by 0.05 e or more.", "A Bader charge is not an oxidation state: in a salt it's usually smaller, and in an alloy it also counts how the atoms share the space.", "Our own script averages the atoms' charges, and gives any maximum of the density on a bond between two like atoms of a non-metal or metalloid to those atoms.", "The remaining notes are on the crystal's structure and ground state.", "The gap in r²SCAN+rVV10 is typically 20 to 30% too narrow, by our tests."], "caution": "The crystal's structure or ground state is in some doubt; see the notes after the results.", "values": {"mean_charges_e": {"Fe": 1.41, "C": 0.56, "N": -1.39, "H": 0.06}, "charges_of_unlike_sites_e": {"C1": -0.02, "C2": 0.5, "C3": 0.01, "C4": 0.0, "C5": -0.02, "C6": 0.51, "C7": 1.73, "C8": 1.74, "N1": -1.27, "N2": -1.39, "N3": -1.48, "N4": -1.4, "H1": 0.05, "H2": 0.03, "H3": 0.08, "H4": 0.08, "H5": 0.04, "H6": 0.09}, "mean_basin_volumes_Å3": {"Fe": 7.8, "C": 9.6, "N": 16.2, "H": 6.5}}, "structure": {"cell": {"a": 7.905, "b": 15.961, "c": 12.684, "beta": 97.89}, "sites": [["Fe", "4e", 0, 0.1052, 0.25], ["C", "8f", 0.024, 0.2544, 0.5767], ["C", "8f", 0.0754, 0.2744, 0.2232], ["C", "8f", 0.1337, 0.2414, 0.8729], ["C", "8f", 0.1552, 0.346, 0.1912], ["C", "8f", 0.1986, 0.1617, 0.8566], ["C", "8f", 0.2227, 0.3098, 0.8407], ["C", "8f", 0.196, 0.0209, 0.6313], ["C", "8f", 0.1962, 0.0826, 0.473], ["N", "8f", 0.1352, 0.1968, 0.2054], ["N", "8f", 0.1388, 0.0204, 0.1936], ["N", "8f", 0.2274, 0.4328, 0.4317], ["N", "8f", 0.1375, 0.1006, 0.3867], ["H", "8f", 0.0102, 0.227, 0.497], ["H", "8f", 0.0527, 0.3207, 0.5705], ["H", "8f", 0.1025, 0.4071, 0.2032], ["H", "8f", 0.1343, 0.106, 0.88], ["H", "8f", 0.134, 0.2239, 0.6229], ["H", "8f", 0.1788, 0.3729, 0.8522]], "relaxed_in": "r²SCAN+rVV10", "starting_structure": "a measured one from the Crystallography Open Database"}, "ground_state": {"method": "r²SCAN+rVV10", "program": "our DFT code", "energy_above_hull_meV_per_atom": 224, "magnetic_order": "none"}, "notes_on_the_results": {"notes": ["The basins leave out 7% of the cell, where the density is under 0.001 electrons per bohr³.", "The remaining notes are on the crystal's structure and ground state.", "The crystal's relaxation moved far from the starting structure.", "Its volume ends 5% smaller and its cell's c ends 7% shorter than in the measured structure from which it began. The calculation leaves out thermal and zero-point expansion.", "An atom of Fe has a shortest bond of 1.92 Å, against 2.13 in the starting structure. So it may have ended in a lower spin state than the real crystal's, and then the structure, moments and gap aren't the real one's."]}, "run_times": {"this_property": ["Our DFT code, r²SCAN+rVV10 single point with Bader charges (74 atoms, 60 k-points): 50 s on 16 vCPUs (AMD EPYC)."]}}